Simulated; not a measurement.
{"property": "hyperfine couplings of a paramagnetic defect, as ESR and ENDOR would see them", "host": "cubic BN", "formula": "BN", "defect": "Be on a site of B next to Mg on a site of B", "symbol": "Be_B–Mg_B", "charge": 0, "spin_S": "1", "method": "Every coupling is calculated by DFT, and not measured, in the plane-wave PAW program VASP 6.6.1 (a patched build), with the tensors as in Szász, Hornos, Marsman and Gali (Phys. Rev. B 88, 075202). Each is under its method's name: the screened hybrid HSE06; DD-PBE0, an unscreened hybrid with a share of 1/ε∞ = 0.224 of exact exchange (with ε∞ from r²SCAN in our DFT code); the meta-GGA r²SCAN; or the GGA PBEsol. With less exact exchange a trapped carrier tends to spread further. The cell has 216 sites, on r²SCAN's lattice from our DFT code, with the Γ point alone, a cutoff of 405 eV and the PAW files B, Be_sv, Mg_pv and N. The starting structure and the spin came from an earlier search over sites, shapes and spins, in r²SCAN and HSE06 in our DFT code. HSE06 relaxed it at that spin, aiming at forces under 0.05 eV/Å. Each method was then made self-consistent at that one structure and spin, from HSE06's orbitals. The contact term includes VASP's perturbative term for the core's polarisation at B and N, which VASP finds with a GGA's potential in every method. It leaves out the frozen core's polarisation at Mg. No zero-field splitting is given, since this method can't give one for spins on heavier atoms or on separate anions. The calculation is scalar-relativistic, with no spin–orbit coupling, and so has no g shift and no orbital term. It has no vibrations either. Nuclear spins, moments and abundances are from EasySpin's table, after Stone (IAEA INDC(NDS)-0658 and 0650).", "lab_check": "For nuclei other than transition-metal guests' own, the method passed its check against 73 measured couplings of 45 centres: HSE06's median error in a coupling's size was 7%, with 65 within 30%. DD-PBE0's was 7%, r²SCAN's 10% and PBEsol's 19%. HSE06's median error in 16 measured quadrupole couplings' sizes was 8%, and 58 of 71 centres had the point group of their source's model. Signs weren't checked, and many of the measured values were read from abstracts or from others' tables. Another 8 measured centres have no finished calculation.", "known_error": "In tests in HSE06 on a few centres, the largest coupling of the atom with the most spin changed by up to 7% in a cell twice as large (5 centres, in SiC, AlN, Si₃N₄ and HfO₂), by up to 3% with a higher cutoff and finer grids (9 centres), and by under 1% when relaxed further (10). In the first two of those tests, weaker couplings changed by up to 11% and 6%. All of those were at the Γ point. For five more centres in smaller cells of InGaZnO₄, In₂O₃ and ZnO, three of them at a mean-value point, the higher cutoff and finer grids changed none by over 4%. In narrower gaps the spin reaches further, and the errors are larger: for Se⁺ in Si, in PBEsol, 512 sites on a mesh changed the nearest Si's coupling by about 20%, and a weaker one by over a factor of two. Each PAW file was tested on a few small radicals or free ions, against all-electron X2C in PySCF in the same functional, with the coupling's operator by our own code. Each isotope below has VASP's error in a for the worst test with s-like spin, and for the worst with pure p or d spin, whose a comes from polarisation alone, where there was such a test. Those errors are percentages of the all-electron HSE06 value, and a positive one lies on the side away from zero. With p or d spin, much of r²SCAN's and PBEsol's difference from HSE06 in a is this error in the core's treatment, so b and the atoms' spins compare the functionals more fairly. The field gradients weren't tested in that way. Quadrupole couplings of B, Zn, Ga, Ge and In may be somewhat off. Searching 61 defects again, with three times the random moves, found a lower state at 7 of their 183 stable charges (4%).", "definitions": "Couplings are for H = S·A·I, with the state's whole spin S, and include the sign of the isotope's magnetic moment. The isotropic part a is the contact term. The axial part b is half of the dipolar principal value of largest size, so an axial tensor has a + 2b along its axis and a − b across it. At g = 2, 28.0 MHz splits a line by 1 mT. Vzz is the electric field gradient's principal value of largest size, and η is |Vxx − Vyy|/|Vzz|. In the methods other than HSE06, b and Vzz are from the principal values whose axes lie nearest to HSE06's. An atom's spin is the net spin, in electrons, of all the space that is nearer to it than to any other atom, so a vacancy's is shared among its neighbours. The parts by angular momentum are those within its PAW sphere, which misses much of a diffuse orbital and can take in some of a neighbour's. Places are in Å from the defect's middle. They and the axes are in the Cartesian frame of the primitive cell below. A small v is a vacancy.", "notes": ["The quadrupole coupling of Be may be somewhat too large, through its PAW file.", "In r²SCAN the a of Be is a little rough. "], "structure_in_HSE06": {"in_words": "One Mg lies on a 4-fold site of B, with 4 N at 1.83 to 1.86 Å. One Be lies on a 4-fold site of B, with 4 N at 1.63 to 1.66 Å. Those two atoms are 2.52 Å apart.", "atoms_as_element_x_y_z_spin": ["Mg -0.02 -0.88 0.90 0.06", "Be 0.02 0.88 -0.90 0.00", "N 0.94 -0.12 -1.81 0.01", "N -1.20 0.11 -0.11 0.54", "N 0.94 1.80 0.11 0.01", "N -1.01 1.81 -1.82 0.13", "N 1.03 -2.00 -0.10 0.06", "N -1.06 -1.97 1.98 0.08", "N 1.06 0.13 2.04 0.38"]}, "spin_on_all_atoms_by_element": {"HSE06": {"B": -0.03, "Be": 0.0, "Mg": 0.06, "N": 1.97}, "DD-PBE0": {"B": -0.03, "Be": 0.01, "Mg": 0.06, "N": 1.97}, "r²SCAN": {"B": -0.04, "Be": 0.01, "Mg": 0.05, "N": 1.99}, "PBEsol": {"B": 0.06, "Be": 0.01, "Mg": 0.05, "N": 1.88}}, "isotopes": {"²⁵Mg": {"I": "5/2", "γ/2π_MHz/T": -2.608, "Q_barn": 0.199, "natural_abundance_percent": 10.0, "tests_on_radicals": {"with s-like spin": {"all_electron_a_in_HSE06_MHz": -177, "VASP's_error_percent": {"HSE06": 0, "r²SCAN": -6, "PBEsol": 0}}, "VASP's_error_in_b_in_HSE06_percent": 1}}, "⁹Be": {"I": "3/2", "γ/2π_MHz/T": -5.983, "Q_barn": 0.0529, "natural_abundance_percent": 100.0, "tests_on_radicals": {"with s-like spin": {"all_electron_a_in_HSE06_MHz": -180, "VASP's_error_percent": {"HSE06": 0, "r²SCAN": -8, "PBEsol": 1}}, "VASP's_error_in_b_in_HSE06_percent": -4}}, "¹⁴N": {"I": "1", "γ/2π_MHz/T": 3.078, "Q_barn": 0.02044, "natural_abundance_percent": 99.632, "tests_on_radicals": {"with s-like spin": {"all_electron_a_in_HSE06_MHz": 127, "VASP's_error_percent": {"HSE06": 2, "r²SCAN": 13, "PBEsol": 5}}, "with pure p spin": {"all_electron_a_in_HSE06_MHz": 26.2, "VASP's_error_percent": {"HSE06": 6, "r²SCAN": 67, "PBEsol": 22}}, "VASP's_error_in_b_in_HSE06_percent": 3}}, "¹¹B": {"I": "3/2", "γ/2π_MHz/T": 13.663, "Q_barn": 0.04059, "natural_abundance_percent": 80.1, "tests_on_radicals": {"with s-like spin": {"all_electron_a_in_HSE06_MHz": 375, "VASP's_error_percent": {"HSE06": 1, "r²SCAN": 2, "PBEsol": 4}}, "with pure p spin": {"all_electron_a_in_HSE06_MHz": -22.0, "VASP's_error_percent": {"HSE06": 99, "r²SCAN": -81, "PBEsol": 5}}, "VASP's_error_in_b_in_HSE06_percent": 2}}}, "about_the_shells": "No symmetry was imposed on the runs. The approximate point group has those of the crystal's operations that keep the nearby atoms within 0.07 Å (0.2 Å in a flexible network, if its bonds match), and the main spins and their couplings within 15%, in HSE06 or on a mesh if one was run. Spins and tensors are averaged over it, since the supercell and its k-point often have less symmetry than the defect. Where they split like nuclei by more than that, the group found is too low. A shell is the nuclei of one element that lie about as far from the defect's middle and whose principal values match within about 5% of the largest, by symmetry or by chance. Its values are their mean, and its place, neighbours and axis are those of one of them. Only the defect's own atoms, those with the most spin and the most strongly coupled are given, and none that lies nearly as close to the defect's image in the next cell. The values are for one frozen structure, whose spin can be gathered on fewer atoms than ESR finds. A real centre that hops or tunnels between like distortions shows their average, and one on another of the host's sites may differ.", "approximate_point_group": "C1", "shells": [{"nucleus": "²⁵Mg", "count": 1, "role": "the defect's own", "place_Å": "-0.02 -0.88 0.90", "from_the_nearest_atom_with_the_most_spin_Å": 1.85, "neighbours": "4 N at 1.83 to 1.86 Å", "spin_on_each_atom": {"HSE06": 0.057, "DD-PBE0": 0.056, "r²SCAN": 0.048, "PBEsol": 0.047}, "spin_in_its_sphere_in_HSE06": {"s": -0.003, "p": 0.034, "d": 0.02}, "isotropic_a_MHz": {"HSE06": 5.05, "DD-PBE0": 4.93, "r²SCAN": 3.43, "PBEsol": 2.23}, "axial_b_MHz": {"HSE06": 1.84, "DD-PBE0": 1.81, "r²SCAN": 1.53, "PBEsol": 1.35}, "principal_values_in_HSE06_MHz": [8.74, 4.24, 2.18], "axis_of_b_in_HSE06": "-0.69 -0.08 0.72", "quadrupole_coupling_eQVzz/h_MHz": {"HSE06": -12.2, "DD-PBE0": -11.9, "r²SCAN": -9.33, "PBEsol": -8.2}, "η_in_HSE06": 0.38}, {"nucleus": "⁹Be", "count": 1, "role": "the defect's own", "place_Å": "0.02 0.88 -0.90", "from_the_nearest_atom_with_the_most_spin_Å": 1.64, "neighbours": "4 N at 1.63 to 1.66 Å", "spin_on_each_atom": {"HSE06": 0.004, "DD-PBE0": 0.005, "r²SCAN": 0.005, "PBEsol": 0.012}, "spin_in_its_sphere_in_HSE06": {"s": -0.004, "p": 0.003}, "isotropic_a_MHz": {"HSE06": 2.74, "DD-PBE0": 2.65, "r²SCAN": 2.79, "PBEsol": 1.6}, "axial_b_MHz": {"HSE06": 0.48, "DD-PBE0": 0.48, "r²SCAN": 0.42, "PBEsol": 0.39}, "principal_values_in_HSE06_MHz": [3.7, 2.73, 1.78], "quadrupole_coupling_eQVzz/h_MHz": {"HSE06": 0.62, "DD-PBE0": 0.61, "r²SCAN": 0.56, "PBEsol": 0.52}, "η_in_HSE06": 0.24}, {"nucleus": "¹⁴N", "count": 1, "role": "the one with the most spin in HSE06", "place_Å": "-1.20 0.11 -0.11", "neighbours": "2 B at 1.49 to 1.50 Å, 1 Be at 1.64 Å and 1 Mg at 1.85 Å", "spin_on_each_atom": {"HSE06": 0.542, "DD-PBE0": 0.532, "r²SCAN": 0.48, "PBEsol": 0.398}, "spin_in_its_sphere_in_HSE06": {"s": 0.018, "p": 0.405}, "isotropic_a_MHz": {"HSE06": 15.0, "DD-PBE0": 14.2, "r²SCAN": 19.3, "PBEsol": 8.25}, "core's_part_of_a_in_HSE06_MHz": -15.0, "axial_b_MHz": {"HSE06": 14.8, "DD-PBE0": 14.6, "r²SCAN": 13.2, "PBEsol": 10.6}, "principal_values_in_HSE06_MHz": [44.6, 0.53, -0.28], "axis_of_b_in_HSE06": "-0.39 0.65 -0.65", "quadrupole_coupling_eQVzz/h_MHz": {"HSE06": 2.87, "DD-PBE0": 2.77, "r²SCAN": 2.08, "PBEsol": 1.3}, "η_in_HSE06": 0.85}, {"nucleus": "¹⁴N", "count": 1, "place_Å": "1.06 0.13 2.04", "from_the_nearest_atom_with_the_most_spin_Å": 3.12, "neighbours": "3 B at 1.52 to 1.54 Å and 1 Mg at 1.86 Å", "spin_on_each_atom": {"HSE06": 0.382, "DD-PBE0": 0.368, "r²SCAN": 0.268, "PBEsol": 0.226}, "spin_in_its_sphere_in_HSE06": {"s": 0.012, "p": 0.289}, "isotropic_a_MHz": {"HSE06": 8.96, "DD-PBE0": 8.34, "r²SCAN": 8.94, "PBEsol": 3.5}, "core's_part_of_a_in_HSE06_MHz": -11.0, "axial_b_MHz": {"HSE06": 10.9, "DD-PBE0": 10.5, "r²SCAN": 7.58, "PBEsol": 6.19}, "principal_values_in_HSE06_MHz": [30.7, -2.05, -1.82], "axis_of_b_in_HSE06": "0.57 0.61 0.56", "quadrupole_coupling_eQVzz/h_MHz": {"HSE06": 0.71, "DD-PBE0": 0.57, "r²SCAN": -0.78, "PBEsol": -1.07}, "η_in_HSE06": 0.18}, {"nucleus": "¹⁴N", "count": 1, "place_Å": "-1.01 1.81 -1.82", "from_the_nearest_atom_with_the_most_spin_Å": 2.42, "neighbours": "3 B at 1.53 to 1.54 Å and 1 Be at 1.66 Å", "spin_on_each_atom": {"HSE06": 0.132, "DD-PBE0": 0.134, "r²SCAN": 0.133, "PBEsol": 0.131}, "spin_in_its_sphere_in_HSE06": {"s": 0.006, "p": 0.104}, "isotropic_a_MHz": {"HSE06": 6.45, "DD-PBE0": 6.24, "r²SCAN": 7.07, "PBEsol": 4.29}, "core's_part_of_a_in_HSE06_MHz": -3.94, "axial_b_MHz": {"HSE06": 4.01, "DD-PBE0": 4.03, "r²SCAN": 3.96, "PBEsol": 3.73}, "principal_values_in_HSE06_MHz": [14.5, 2.5, 2.38], "axis_of_b_in_HSE06": "-0.35 0.66 -0.66", "quadrupole_coupling_eQVzz/h_MHz": {"HSE06": -0.93, "DD-PBE0": -0.92, "r²SCAN": -1.01, "PBEsol": -0.87}, "η_in_HSE06": 0.21}, {"nucleus": "¹¹B", "count": 2, "place_Å": "-1.91 0.88 0.95", "from_the_nearest_atom_with_the_most_spin_Å": 1.49, "neighbours": "4 N at 1.49 to 1.59 Å", "spin_on_each_atom": {"HSE06": -0.007, "DD-PBE0": -0.006, "r²SCAN": -0.007, "PBEsol": 0.002}, "spin_in_its_sphere_in_HSE06": {"s": -0.004, "p": -0.013}, "isotropic_a_MHz": {"HSE06": -10.2, "DD-PBE0": -9.86, "r²SCAN": -10.8, "PBEsol": -6.01}, "core's_part_of_a_in_HSE06_MHz": 0.93, "axial_b_MHz": {"HSE06": 1.16, "DD-PBE0": 1.14, "r²SCAN": 1.0, "PBEsol": 0.86}, "principal_values_in_HSE06_MHz": [-11.9, -10.8, -7.86], "axis_of_b_in_HSE06": "-0.52 0.52 0.68", "quadrupole_coupling_eQVzz/h_MHz": {"HSE06": -0.34, "DD-PBE0": -0.34, "r²SCAN": -0.41, "PBEsol": -0.45}, "η_in_HSE06": 0.67}, {"nucleus": "¹¹B", "count": 1, "place_Å": "1.83 0.90 0.96", "from_the_nearest_atom_with_the_most_spin_Å": 3.31, "neighbours": "4 N at 1.52 to 1.58 Å", "spin_on_each_atom": {"HSE06": -0.003, "DD-PBE0": -0.003, "r²SCAN": -0.003, "PBEsol": 0.003}, "spin_in_its_sphere_in_HSE06": {"s": -0.003, "p": -0.005}, "isotropic_a_MHz": {"HSE06": -8.75, "DD-PBE0": -8.39, "r²SCAN": -7.65, "PBEsol": -4.12}, "core's_part_of_a_in_HSE06_MHz": 0.33, "axial_b_MHz": {"HSE06": 0.77, "DD-PBE0": 0.74, "r²SCAN": 0.53, "PBEsol": 0.45}, "principal_values_in_HSE06_MHz": [-10.2, -8.81, -7.21], "quadrupole_coupling_eQVzz/h_MHz": {"HSE06": -0.59, "DD-PBE0": -0.59, "r²SCAN": -0.56, "PBEsol": -0.51}, "η_in_HSE06": 0.95}, {"nucleus": "¹¹B", "count": 1, "place_Å": "-0.03 0.88 2.79", "from_the_nearest_atom_with_the_most_spin_Å": 3.23, "neighbours": "4 N at 1.53 to 1.57 Å", "spin_on_each_atom": {"HSE06": -0.004, "DD-PBE0": -0.004, "r²SCAN": -0.003, "PBEsol": 0.002}, "spin_in_its_sphere_in_HSE06": {"s": -0.003, "p": -0.006}, "isotropic_a_MHz": {"HSE06": -8.42, "DD-PBE0": -8.05, "r²SCAN": -7.1, "PBEsol": -3.87}, "core's_part_of_a_in_HSE06_MHz": 0.4, "axial_b_MHz": {"HSE06": 0.77, "DD-PBE0": 0.75, "r²SCAN": 0.55, "PBEsol": 0.48}, "principal_values_in_HSE06_MHz": [-9.9, -8.48, -6.87], "quadrupole_coupling_eQVzz/h_MHz": {"HSE06": 0.34, "DD-PBE0": 0.34, "r²SCAN": 0.29, "PBEsol": 0.26}, "η_in_HSE06": 0.71}], "agreement_between_methods": {"about": "Each is against HSE06. The overlap is 1 − Σ|s − s′|/Σ(|s| + |s′|) over all atoms, and is 1 where their spins are the same. The counts and the mean are over the shells above that have a principal value of 5 MHz or more in HSE06, and the mean is of the changes' sizes, in the principal value whose axis lies nearest to that of HSE06's largest. DD-PBE0 has nearly HSE06's share of exact exchange in this host, so their agreement is little test.", "DD-PBE0": {"overlap_of_the_atoms'_spins": 0.99, "shells_with_the_same_sign_of_a": "7 of 7", "same_strongest_shell": true, "mean_change_in_the_largest_principal_value_percent": 3}, "r²SCAN": {"overlap_of_the_atoms'_spins": 0.89, "shells_with_the_same_sign_of_a": "7 of 7", "same_strongest_shell": true, "mean_change_in_the_largest_principal_value_percent": 13}, "PBEsol": {"overlap_of_the_atoms'_spins": 0.82, "shells_with_the_same_sign_of_a": "7 of 7", "same_strongest_shell": true, "mean_change_in_the_largest_principal_value_percent": 40}}, "host_crystal": {"space_group": "F-43m", "primitive_cell_Å": ["1.8049 -1.8049 0.0000", "-1.8049 0.0000 -1.8049", "1.8049 1.8049 0.0000"], "supercell_matrix": [[-3, 0, 3], [-3, 0, -3], [-3, -6, -3]], "nearest_image_Å": 10.8}, "run_times": ["a rough start in PBEsol or PBEsol+U, an HSE06 relaxation, and the couplings in HSE06 and then in the three other methods, in VASP (216 atoms): 5,297 s on 16 vCPUs (Intel Xeon)."]}